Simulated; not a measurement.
{"formula": "Na5GaGe2", "space_group": "P2_1/m", "property": "band gap under pressure", "method": {"name": "r²SCAN, from cells of slightly less and more volume with the shape and atoms relaxed, at 0 K", "program": "dft", "known_error": "In our tests of r²SCAN on nine mostly stiff crystals without moments, the gap's dE/d ln V was on average 1.0 eV from the measured one and its dE/dP 7 meV per GPa, though a soft crystal's error per GPa can be many times that."}, "caution": "Some of these results are doubtful; see the notes after them.", "values": {"gap_slope_with_pressure_meV_per_GPa": 106, "gap_slope_with_log_volume_eV": -2.26, "least_direct_gap_slope_with_log_volume_eV": -0.03, "hydrostatic_bulk_modulus_GPa": 21.4}, "structure": {"cell": {"a": 5.586, "b": 9.226, "c": 8.24, "beta": 98.03}, "sites": [["Na", "2e", 0.0665, 0.25, 0.4828], ["Na", "4f", 0.1808, 0.573, 0.8853], ["Na", "4f", 0.4052, 0.5768, 0.3108], ["Ga", "2e", 0.3101, 0.25, 0.0947], ["Ge", "2e", 0.07, 0.25, 0.8396], ["Ge", "2e", 0.5398, 0.25, 0.3548]], "relaxed_in": "r²SCAN", "starting_structure": "a calculated one from the Materials Project"}, "ground_state": {"method": "r²SCAN", "program": "dft", "energy_above_hull_meV_per_atom": 0, "band_gap_eV": 0.43, "magnetic_order": "none"}, "notes_on_the_results": {"notes": ["With 2% less and more volume (steps of 0.02 in ln V), and the shape and atoms relaxed, the pressure changes by +0.45 and −0.41 GPa, which is a bulk modulus of 21.4 GPa. Each 1% of volume changes a by 0.39%, b by 0.35% and c by 0.29%, and the angles too.", "The r²SCAN gap changes by +46 meV when squeezed and by −45 meV when stretched, so dE/d ln V is −2.26 eV and dE/dP is 106.0 meV per GPa.", "The least direct gap changes by 0 meV when squeezed and by −1 meV when stretched, so its dE/d ln V is −0.03 eV and its dE/dP is 1.3 meV per GPa.", "A slope of under 1 eV in the volume is within the method's error, so even its sign is unsure.", "The remaining notes are on the crystal's structure and ground state.", "In r²SCAN, a gap as narrow as this crystal's is often half the real one, or less."]}, "run_times": {"this_property": ["r²SCAN relaxation in a fixed cell, 9 runs (16 atoms, 84 k-points): from 14 s (2 steps) to 21 s (3 steps) on 16 vCPUs (AMD EPYC), summing to 2.6 min.", "r²SCAN single point with band energies, 3 runs (16 atoms, 60 k-points): from 11 s to 13 s (both of those: bands at 37 k-points) on 16 vCPUs (AMD EPYC), summing to 36 s.", "Together these used 51 vCPU-minutes."]}}